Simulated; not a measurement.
{"formula": "Ga2BiAs", "space_group": "P-4m2", "property": "plasma frequency and Fermi velocity", "method": {"name": "r²SCAN+rVV10", "program": "The DFT code and BoltzTraP2 26.3.1", "known_error": "In our tests on 28 metals, its plasma frequencies missed the measured ones by 13% in the median and were mostly too high, most of all in the magnets Fe and FeSn, at 1.7 and 2.6 times the measured."}, "caution": "Some of these results are doubtful; see the notes after them.", "values": {"plasma_frequency_eV": null, "rms_fermi_velocity_1e5_m_per_s": null, "resistivity_times_mean_free_path_1e-16_ohm_m2": null}, "structure": {"cell": {"a": 4.217, "c": 6.018}, "sites": [["Ga", "2g", 0, 0.5, 0.2746], ["Bi", "1a", 0, 0, 0], ["As", "1c", 0.5, 0.5, 0.5]], "relaxed_in": "r²SCAN+rVV10", "starting_structure": "a calculated one from the Materials Project"}, "ground_state": {"method": "r²SCAN+rVV10", "program": "dft", "energy_above_hull_meV_per_atom": 68, "magnetic_order": "none"}, "notes_on_the_results": {"notes": ["BoltzTraP2 interpolated the bands from 16820 irreducible k-points. The sums over the Fermi surface are at 300 K, without spin–orbit coupling. The plasma frequency is Drude's, unscreened. All electrons are taken to have one mean free path λ, which isn't calculated. Correlations that make electrons heavier are left out. The figures below failed a check, so they are only a guide, and aren't given as values.", "The plasma frequency is 0.27 eV in the ab plane and 0.22 along c, with a root mean square of 0.25. The root-mean-square velocity is 3.53 × 10⁵ m/s. On their own k-mesh, these sums have 0.005 states per eV and atom at the Fermi level.", "The resistivity times λ is 2800 × 10⁻¹⁶ Ω m² in the ab plane and 4100 along c, with a harmonic mean of 3100. A product of over 999 isn't given as a value, since it is only rough, and the k-mesh's noise can make it far too low.", "With under 0.02 states per eV and atom at the Fermi level the sums are unsure, since the k-meshes may miss or misjudge such small pockets of carriers. The valence and conduction bands overlap by next to nothing, if at all, so the number of carriers depends strongly on the temperature.", "The remaining notes are on the crystal's structure and ground state.", "Learned potentials relaxed some other structures of this formula and put them higher, and DFT didn't calculate them, so one may still be lower.", "The ground state's bands, in r²SCAN+rVV10, touch or overlap only slightly, and that functional can close a real gap."]}, "run_times": {"this_property": ["r²SCAN+rVV10 single point with band energies, 8 runs (4 atoms, 392 k-points): from 14 s (bands at 75 k-points) to 24 s (bands at 320 k-points) on 4 vCPUs (AMD EPYC), summing to 2.6 min.", "r²SCAN+rVV10 single point with band energies, 11 runs (4 atoms, 392 k-points): from 10 s (bands at 450 k-points) to 48 s (bands at 2,992 k-points) on 16 vCPUs (AMD EPYC), summing to 5.3 min.", "BoltzTraP2, band interpolation and Boltzmann transport, 5 runs (4 atoms): from 6 s (3 bands, 75 irreducible k-points) to 79 s (4 bands, 2,992 irreducible k-points) on 4 vCPUs (AMD EPYC), summing to 1.9 min.", "BoltzTraP2, band interpolation and Boltzmann transport, 2 runs (4 atoms, 4 bands): 5.4 min (8,192 irreducible k-points) and 30 min (16,820 irreducible k-points) on 32 vCPUs (Intel Xeon).", "Together these used 21 vCPU-hours."]}}